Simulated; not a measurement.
{"formula": "AgI3O8", "space_group": "Pnc2", "property": "point defect", "of": {"defect": "Sr on Ag's site", "site": ["Ag", "2b", 0.5, 0, 0.028]}, "method": {"name": "r²SCAN supercell at one k-point, searched from several starting structures in PBEsol, corrected for its size, and set against HSE06's band edges", "program": "VASP 6.6.1, with our DFT code for the band edges and the permittivity, and pydefect 0.10.1 for the correction"}, "notes": ["The band edges are HSE06's, by our DFT code, 3.7 eV apart. Aligned by the mean electrostatic potential, HSE06's valence-band top lies 0.85 eV below r²SCAN's, and its conduction-band bottom 0.33 eV above r²SCAN's, whose gap is 2.55 eV with the supercell's settings. These values leave out spin–orbit coupling, which narrows the ground state's gap by 0.22 eV. Unless it is said below, a deep level stays put while those edges move, so its depth changes by that edge's shift.", "This Sr has its usual valence at a charge of +1, so at −1 the last electrons may be trapped on the host's atoms beside it. Only the nearest neighbours are listed, so longer bonds may be left out.", "The remaining notes are on the crystal's structure and ground state.", "r²SCAN puts Cu's and Ag's filled d levels too high, so such a compound's gap is typically 0.8 to 1.5 eV too narrow, and can close.", "With spin–orbit coupling a gap in r²SCAN is usually too narrow, so it needn't be nearer the real one than the gap without."], "caution": "Some of these results are doubtful; see the notes after them.", "values": {"stable_charges": null, "transition_levels": null, "formation_energy_with_fermi_level_at_valence_band_top_eV": null, "formation_energy_with_fermi_level_in_mid_gap_eV": null}, "structure": {"cell": {"a": 8.19, "b": 8.168, "c": 11.74}, "sites": [["Ag", "2a", 0, 0, 0], ["Ag", "2b", 0.5, 0, 0.028], ["I", "2a", 0, 0, 0.5731], ["I", "2b", 0.5, 0, 0.4507], ["I", "4c", 0.2542, 0.2192, 0.8221], ["I", "4c", 0.2717, 0.7445, 0.705], ["O", "4c", 0.0526, 0.1655, 0.67], ["O", "4c", 0.079, 0.2454, 0.4124], ["O", "4c", 0.2348, 0.5689, 0.6152], ["O", "4c", 0.2336, 0.5903, 0.0877], ["O", "4c", 0.2755, 0.0031, 0.8461], ["O", "4c", 0.3331, 0.5445, 0.8531], ["O", "4c", 0.4188, 0.2387, 0.4379], ["O", "4c", 0.4876, 0.7382, 0.1822]], "relaxed_in": "r²SCAN", "starting_structure": "a measured one from the Crystallography Open Database"}, "ground_state": {"method": "r²SCAN", "program": "our DFT code", "energy_above_hull_meV_per_atom": 0, "magnetic_order": "none"}, "notes_on_the_results": {"notes": ["Charges from +1 to −1 were calculated, in a supercell of 96 atoms whose images lie 11.6 Å apart. There, at one mean-value k-point, away from Γ, VASP relaxed 13 defect structures with PBEsol, and then, with r²SCAN, the best at each charge that the defect held. A relaxation stops, often at its first step in the second functional, once it is predicted to gain under 4 meV more in the first or 8 meV in the second, and that gain is counted. One that runs out of steps may have up to 50 meV left. The size correction (after Kumagai and Oba) uses a static permittivity of 8 to 22 by axis. Of two sites it is on the one that is lowest at a charge of +1, by 0.08 eV in PBEsol. Its other charges were started only there, and on another site its levels may differ.", "The defect's levels aren't settled, since at a charge of 0 a run didn't finish or didn't settle.", "The study goes on without counting those runs of the defect, so none of the numbers below is settled. As the Fermi level rises through the gap, the defect's charge goes from +1 to −1. (+1/−1) lies 2.07 eV above the valence-band top and 1.66 eV below the conduction-band bottom. It takes more than one electron at once (negative U), and there the charge 0 lies 0.50 eV higher. A missing state could only deepen the donor level.", "At a charge of +1, it has 8 O at 2.56 to 2.71 Å, where Ag had 8 O at 2.47 to 2.82 Å. At a charge of −1, it has 8 O at 2.42 to 3.00 Å, where Ag had 8 O at 2.47 to 2.82 Å, and lies 0.3 Å off the site, and one O atom has moved 1.1 Å off its site.", "Formation energy, not settled: 1.04 eV with the Fermi level in mid-gap (−0.83 eV at the valence-band top and −0.42 eV at the conduction-band bottom), with chemical potentials, counted from the elements at 0 K, of −8.62 eV for Sr and −0.80 eV for Ag, in equilibrium with solid AgIO₃ from the Materials Project and solid Sr(IO₃)₂. By these energies the crystal can't form from I₂ and O₂ at 1000 K and 1 bar (−1.06 eV for I and −1.10 eV for O), so the growth that needs the least of those gases is taken, whether or not it is the best. Where the energy is below zero, the defect would form until it had moved the Fermi level.", "At a charge of 0 the defect can capture an electron from the conduction-band bottom, which frees 2.16 eV. Its luminescence isn't settled, since its levels aren't, so these numbers are only for information. The atoms then move, by 6.2 amu^½ Å in mass-weighted distance, and give 1.11 eV to phonons, so the emission peaks at 1.04 eV. Of that relaxation, 0.21 eV is the correction for the cell's size, mostly for the ions' polarisation beyond it. The motion and its forces are only those within the cell. By the forces that set off that motion, the phonons' mean energy is 46 meV, and so the Huang–Rhys factor is 24. That makes the band 0.53 eV wide at half its height in the cold, and 0.63 eV at 300 K. The two states' parabolas cross 0.24 eV up, which is the classical barrier to capture without light. Any error in HSE06's gap passes into these energies. This capture is at the level (0/−1), 1.57 eV above the valence-band top and 2.16 eV below the conduction-band bottom. That isn't among the levels above, since the state at a charge of 0 misses being stable by 0.50 eV where it comes nearest. In that state, with one unpaired electron and 47% of the atoms' spin on one I, it has 8 O at 2.45 to 2.86 Å, where Ag had 8 O at 2.47 to 2.82 Å.", "At a charge of 0 at least one starting structure didn't settle, or rearranged the whole cell, and is left out.", "The remaining notes are on the crystal's structure and ground state.", "The ground state's band edges weren't searched for again with spin–orbit coupling, so its gap with that may be too wide."], "on_the_method": {"known_error": "Twenty donors' levels were 0.15 eV from measured ones on average, but the seven deeper than 0.1 eV were 0.4 off and the worst 1.4; formation energies were 0.5 eV off for Schottky and Frenkel pairs, nearly all in halides, and a like calculation of neutral oxygen vacancies was 0.8 eV off."}}, "run_times": {"this_property": ["Our DFT code, r²SCAN single point (48 atoms, 18 k-points): 40 s on 4 vCPUs (AMD EPYC).", "Our DFT code, HSE06 single point with band energies (48 atoms, 18 k-points, bands at 2 k-points): 9.1 min on 32 vCPUs (AMD EPYC).", "Our DFT code, r²SCAN single point with band energies (48 atoms, 24 k-points, bands at 4 k-points): 23 s on 16 vCPUs (AMD EPYC).", "Our DFT code, r²SCAN DFPT Γ-point phonons, permittivity and Born charges with their ground state (48 atoms, 24 k-points, further k-points of its own for the field's response): 8.5 min on 16 vCPUs (AMD EPYC).", "pydefect, finite-size charge corrections, 14 runs: 2 to 3 s each on 4 vCPUs, summing to 32 s.", "Its runs, timed or not, include those on the perfect crystal, and any on an element, but not those behind its hull of competing phases."]}}